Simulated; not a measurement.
{"step": "SiHN(C(CH3)(NCH3))(CH3)* → Me-amd* + SiH*", "abbreviations": {"Me-amd": "N,N'-dimethylacetamidinate, C4H9N2"}, "face": "Ru(0001)", "about": "Part of a network of reactions for the thermal atomic layer deposition of Ru on itself. The slab was cut from the crystal at rev-vdW-DF2's lattice (a = 2.711, c = 4.276 Å), and is 6.4 Å thick, with its lowest 50% of atoms held. In rev-vdW-DF2's tests of this slab with Cl, CO and an adatom, a finer k-mesh than the energies' moved an energy of adsorption by up to 0.01 eV (0.5%), a wider cell (where the site was the same) by 0.01 eV (0.6%), and more held layers by 0.07 eV (3.3%), where the percentages are of those energies' mean size.", "method": "Plane-wave PAW DFT in our DFT code. rev-vdW-DF2 made the structures and vibrations, from starts that learned potentials proposed, and r²SCAN+rVV10, optB88-vdW and RPBE are single points on those structures. optB88-vdW is close kin to rev-vdW-DF2, so their agreement shows little, and RPBE has no dispersion, so it binds large fragments too weakly. A star marks what is adsorbed. Each fragment is alone in its cell on a clean face, where a film that grows is crowded and rough. Energies are electronic, with no zero-point energy unless they say so. The slab is Ru64, with its lowest 32 atoms held, in a cell of 1.02 nm² by 25 Å, with a dipole correction. Its k-mesh is 2×2 shifted for structures and 3×3 shifted for energies, which are extrapolated from a Gaussian smearing of 0.2 eV. Each energy had a search for lower electronic states. rev-vdW-DF2's also tested for a magnet, and the other methods have spin only where it found one. Wavenumbers are with the slab held still, so by the reduced mass the stretch of a bond to one of its atoms is too low, by up to about half where that atom is much the lighter. Reactants and products are each at their lowest found, and apart, from runs that aren't among those timed here. Atoms count as bonded within 1.22 times the sum of their covalent radii plus 0.1 Å, and hollows of different stacking aren't told apart.", "search": "The learned potential PET-MAD began 18 scans and 40 guesses with the bonds half made, and refined the lowest, which it also tried at 24 other places. Another learned potential climbed from 32 copies of the lowest tops. DFT tried 2 of the lowest paths, and a lower one may exist. Moves between sites and conformers are taken to be faster than the step. One calculator jumped between all these structures, which is the likely cause of any warning on its trajectory's energy.", "known_errors": ["Against 15 barriers of small molecules on Ru, Rh, Ir and NiAl, derived from measurements (three are those of functionals that match molecular beams, one of them RPBE), the mean absolute error was 0.41 eV (46% of the mean size) in rev-vdW-DF2, 0.50 (55%) in r²SCAN+rVV10, 0.35 (39%) in optB88-vdW and 0.16 (18%) in RPBE. On average rev-vdW-DF2 put the 7 from the gas 0.56 eV (77%) too low, the 5 splittings on the surface 0.29 eV (31%) too low and the 3 recombinations 0.28 eV (22%) too high. In rev-vdW-DF2, 29 differences between them of over 0.2 eV (0.87 on average) were 58% off, and 86% had the right sign. So rev-vdW-DF2 missed our pass mark (0.2 eV and 25%, with differences under 50% off and 85% right in sign). RPBE met it. Trends between faces are barely tested. No measured case had a halogen, a precursor or a large ligand, or was on Mo or a silicide.", "A random 162 steps were searched again on PET-MAD alone, about three times as hard and from another seed. In rev-vdW-DF2 its top was over 0.1 eV lower (about 14% of a typical barrier) in 24, and that much higher in 11. Only 10 of the lower ones were converged saddles that lead to the products, and those were at most 0.5 eV lower.", "As a test of the program alone, VASP made r²SCAN+rVV10 single points on the same structures for 1099 steps of smaller fragments without spin. Its barriers differed from our DFT code's by a mean 0.004 eV (0.6% of their mean size), and by at most 0.03."], "outcome": "The top is a saddle that was converged on DFT's forces, with a negative curvature along its mode. DFT relaxations from its two sides gave the structures before and after it. Those could stop at 0.05 eV/Å, so either may be a shelf and no true minimum.", "top_above_the_reactants_eV": {"rev-vdW-DF2": 0.33, "r²SCAN+rVV10": 0.33, "optB88-vdW": 0.26, "RPBE": 0.08, "range": "0.25 eV, 100% of their mean size (0.07 eV without RPBE)"}, "reaction_energy_eV": {"rev-vdW-DF2": -0.12, "r²SCAN+rVV10": -0.17, "optB88-vdW": -0.15, "RPBE": -0.34, "range": "0.22 eV, 113% of their mean size (0.05 eV without RPBE)", "signs": "agree"}, "rates": {"about": "By transition-state theory, at kT/h over the highest in free energy of the top and the two sides, with no tunnelling, diffusion or count of equivalent paths. Where two fragments meet, a constant is per site, and is to be multiplied by both coverages. The adsorbate's atoms vibrate harmonically on a rigid slab, with imaginary modes and those under 50 cm⁻¹ raised to that, which understates the entropy of what is loosely bound.", "°C": [200, 300, 400], "forward": {"rev-vdW-DF2_zero_point_change_to_the_top_eV": -0.01, "rev-vdW-DF2_prefactor_over_the_top_at_300_°C_per_s": "4.3e+13", "log10_rate_constant_per_s": {"rev-vdW-DF2": [10.2, 10.8, 11.3], "r²SCAN+rVV10": [10.1, 10.8, 11.3], "optB88-vdW": [10.9, 11.4, 11.8], "RPBE": [12.8, 13.0, 13.1], "range": [2.7, 2.2, 1.8], "range_without_RPBE": [0.8, 0.6, 0.5]}}, "backward": {"rev-vdW-DF2_zero_point_change_to_the_top_eV": 0.01, "rev-vdW-DF2_prefactor_over_the_top_at_300_°C_per_s": "2.4e+12", "log10_rate_constant_per_s": {"rev-vdW-DF2": [7.5, 8.3, 8.9], "r²SCAN+rVV10": [6.9, 7.9, 8.5], "optB88-vdW": [7.8, 8.6, 9.2], "RPBE": [7.7, 8.5, 9.1], "range": [0.9, 0.7, 0.7], "range_without_RPBE": [0.9, 0.7, 0.7]}}}, "in_rev-vdW-DF2": {"apart": {"SiHN(C(CH3)(NCH3))(CH3)*": "N to 2 Ru; C to 1 Ru; N to 1 Ru; Si to 3 Ru", "Me-amd*": "N to 2 Ru; N to 1 Ru", "SiH*": "Si to 3 Ru"}, "along_the_path": {"before": {"eV_against_the_top_on_the_structures_mesh": -0.2, "parting_N11–Si16_Å": 1.96, "bonded": "N to 1 Ru (×2); Si to 3 Ru"}, "top": {"eV_against_the_top_on_the_structures_mesh": 0.0, "parting_N11–Si16_Å": 2.56, "bonded": "N to 1 Ru (×2); Si to 3 Ru"}, "after": {"eV_against_the_top_on_the_structures_mesh": -0.37, "parting_N11–Si16_Å": 3.22, "bonded": "N to 1 Ru; N to 2 Ru; Si to 3 Ru"}}, "at_the_top": {"bonds_to_the_slab_Å": {"N5–Ru(s)": [2.09], "N11–Ru(s)": [2.13], "Si16–Ru(s)": [2.31, 2.31, 2.59]}, "own_bonds_Å": {"C1–N5": 1.47, "N5–C6": 1.33, "C6–C7": 1.51, "C6–N11": 1.35, "N11–C12": 1.47, "Si16–H17": 1.51}, "bader_charge_e": 0.12, "bader_charges_e": {"C1": 0.32, "N5": -1.09, "C6": 0.99, "C7": 0.02, "N11": -1.1, "C12": 0.31, "Si16": 1.14}, "work_function_eV": {"clean": 5.3, "with_it": 3.9}, "d_band_centre_of_the_bonded_atoms_when_clean_eV": -1.46, "largest_move_of_a_slab_atom_Å": 0.16, "wavenumbers_cm-1": "71i 53 97 98 110 128 168 198 225 241 248 257 277 368 377 438 447 519 536 612 629 807 955 999 1017 1066 1075 1093 1122 1126 1339 1353 1365 1393 1403 1416 1423 1429 1434 1458 1474 2046 2867 2893 2923 2945 2961 2966 2985 3024 3069", "structure_Å": "C1 0.00 0.00 2.89; H2 0.89 -0.30 2.30; H3 -0.60 -0.91 3.07; H4 0.37 0.40 3.85; N5 -0.74 1.01 2.13; C6 -1.62 1.77 2.78; C7 -2.02 1.42 4.20; H8 -1.49 2.06 4.93; H9 -3.10 1.58 4.34; H10 -1.80 0.38 4.43; N11 -2.17 2.85 2.19; C12 -3.12 3.65 2.98; H13 -2.75 3.83 4.00; H14 -4.11 3.16 3.03; H15 -3.26 4.62 2.48; Si16 -0.17 4.39 1.77; H17 -0.19 4.37 3.27; Ru(s) -0.51 1.04 0.05; Ru(s) -1.90 3.36 0.14; Ru(s) 0.95 3.35 0.02; Ru(s) -0.52 5.86 0.03"}}, "run_times": ["a search for a fragment's poses with the learned potential PET-MAD (81 atoms): 711 s on 16 vCPUs (AMD EPYC).", "a search for a step's saddles with the learned potential PET-MAD (81 atoms): 977 s on 16 vCPUs (Intel Xeon).", "rev-vdW-DF2 search for a saddle and its ends in our DFT code, with the learned potential PET-MAD choosing the steps (81 atoms): 665 s on 16 vCPUs (AMD EPYC).", "rev-vdW-DF2 relaxation of a slab in our DFT code (64 atoms): 29 s on 16 vCPUs (AMD EPYC).", "rev-vdW-DF2 single point on a slab in our DFT code, with a search for lower electronic states, 3 runs (64 to 81 atoms): 18 to 366 s each on 16 vCPUs (AMD EPYC).", "r²SCAN+rVV10 single point on a slab in our DFT code, with a search for lower electronic states, 2 runs (64 to 81 atoms): 115 to 571 s each on 16 vCPUs (AMD EPYC, Intel Xeon).", "optB88-vdW single point on a slab in our DFT code, with a search for lower electronic states, 2 runs (64 to 81 atoms): 35 to 98 s each on 16 vCPUs (AMD EPYC, Intel Xeon).", "RPBE single point on a slab in our DFT code, with a search for lower electronic states, 2 runs (64 to 81 atoms): 31 to 42 s each on 16 vCPUs (AMD EPYC).", "searches for saddles and their ends with a learned potential, and not DFT (81 atoms): 42 s on one shared H100.", "rev-vdW-DF2 force constants of an adsorbate by finite differences in our DFT code, 3 runs (81 atoms): 633 to 677 s each on 16 vCPUs (AMD EPYC, Intel Xeon)."]}